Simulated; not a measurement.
{"fragment": "CH3N(CH3)CH2CH2NCH2", "formula": "C5H12N2", "face": "NiAl(100)", "about": "Part of a network of reactions for the thermal atomic layer deposition of NiAl on itself. The slab was cut from the crystal at rev-vdW-DF2's lattice (a = 2.881 Å), and is 8.6 Å thick, with its lowest 57% of atoms held and Al outermost. In rev-vdW-DF2 its surface energy is 26% above that of the lowest face that was tried, (110), at chemical potentials midway between those of the film's equilibria with its two neighbouring solids. In rev-vdW-DF2's tests of this slab with Cl, CO and an adatom, a finer k-mesh than the energies' moved an energy of adsorption by up to 0.02 eV (1.4%), a wider cell (where the site was the same) by 0.007 eV (0.4%), and more held layers by 0.03 eV (1.9%), where the percentages are of those energies' mean size.", "method": "Plane-wave PAW DFT. rev-vdW-DF2 made the structures and vibrations, from starts that learned potentials proposed, and r²SCAN+rVV10, optB88-vdW and RPBE are single points on those structures. optB88-vdW is close kin to rev-vdW-DF2, so their agreement shows little, and RPBE has no dispersion, so it binds large fragments too weakly. A star marks what is adsorbed. Each fragment is alone in its cell on a clean face, where a film that grows is crowded and rough. Energies are electronic, with no zero-point energy unless they say so. The slab is Al48Ni36, with its lowest 48 atoms held, in a cell of 1.00 nm² by 25 Å, with a dipole correction. Its k-mesh is 2×2 shifted for structures and 3×3 shifted for energies, which are extrapolated from a Gaussian smearing of 0.2 eV. Each energy had a search for lower electronic states. rev-vdW-DF2's also tested for a magnet, and the other methods have spin only where it found one. Free molecules and solids were relaxed in rev-vdW-DF2 too, in cells and meshes of their own, and each method has one cutoff for them and the slab. Atoms count as bonded within 1.22 times the sum of their covalent radii plus 0.1 Å, and hollows of different stacking aren't told apart. Wavenumbers are with the slab held still, so by the reduced mass the stretch of a bond to one of its atoms is too low, by up to about half where that atom is much the lighter.", "search": "The learned potential PET-MAD relaxed 112 starts, which were made by docking it at random sites. It then tried 96 changes to the lowest. Another learned potential relaxed 144 more starts. DFT relaxed 4 of the proposed structures.", "known_errors": ["Against 9 binding energies of H, O and small molecules on Ru, Rh and Ir, derived from measurements, the mean absolute error was 0.33 eV (29% of the mean size) in rev-vdW-DF2, 0.49 (43%) in r²SCAN+rVV10, 0.33 (29%) in optB88-vdW and 0.29 (25%) in RPBE. In rev-vdW-DF2, all of them were too strong. RPBE's error is mostly that of NH₃ and two alkanes, which it binds too weakly or not at all. In rev-vdW-DF2, 7 differences between them of over 0.2 eV (0.61 on average) were 25% off, and 100% had the right sign. So rev-vdW-DF2 missed our pass mark (0.2 eV and 25%, with differences under 50% off and 85% right in sign). Trends between faces are barely tested. No measured case had a halogen, a precursor or a large ligand, or was on Mo or a compound.", "A random 75 early fragments were searched again, about three times as hard and from another seed. In rev-vdW-DF2 that found a state over 0.1 eV lower (3% of a mean formation energy) in 6 of them, by at most 0.8 eV. The larger ones among them had had about 50 to 65 starts on PET-MAD, where later ones have 112."], "first_starts_that_became_something_else_on_PET-MAD": {"CH3N(CH3)CH2CH2NCH* + H*": 3}, "adsorption_energy_eV": {"reaction": "CH3N(CH3)CH2CH2NCH2(g) → CH3N(CH3)CH2CH2NCH2*", "rev-vdW-DF2": -3.41, "r²SCAN+rVV10": -3.7, "optB88-vdW": -3.5, "RPBE": -1.82, "range": "1.88 eV, 60% of their mean size (0.29 eV without RPBE)", "signs": "agree"}, "formation_energy_eV": {"reaction": "5 CH4(g) + 2 NH3(g) → CH3N(CH3)CH2CH2NCH2* + 7 H2(g)", "rev-vdW-DF2": 2.78, "r²SCAN+rVV10": 3.28, "optB88-vdW": 2.61, "RPBE": 5.39, "range": "2.78 eV, 79% of their mean size (0.67 eV without RPBE)", "signs": "agree"}, "desorption": {"about": "Whole, by detailed balance with an ideal gas, assuming that every collision sticks with no barrier, on 15 sites a nm². It may react sooner. The adsorbate's atoms vibrate harmonically on a rigid slab, with imaginary modes and those under 50 cm⁻¹ raised to that, which understates the entropy of what is loosely bound.", "°C": [200, 300, 400], "rev-vdW-DF2_zero_point_change_on_adsorbing_eV": 0.06, "free_energy_of_adsorption_at_10_Pa_eV": {"rev-vdW-DF2": [-1.79, -1.46, -1.13], "r²SCAN+rVV10": [-2.08, -1.75, -1.42], "optB88-vdW": [-1.88, -1.55, -1.23], "RPBE": [-0.2, 0.13, 0.46]}, "log10_rate_constant_per_s": {"rev-vdW-DF2": [-15.2, -9.0, -4.7], "r²SCAN+rVV10": [-18.3, -11.5, -6.8], "optB88-vdW": [-16.2, -9.8, -5.3], "RPBE": [1.8, 5.0, 7.3], "range": [20.1, 16.5, 14.1], "range_without_RPBE": [3.1, 2.5, 2.1]}}, "in_rev-vdW-DF2": {"bonded": "C to 1 Al; N to 2 Al; N to 1 Al", "bonds_to_the_slab_Å": {"C1–Al(s)": [2.09], "N4–Al(s)": [1.96, 2.08], "N11–Al(s)": [2.24]}, "own_bonds_Å": {"C1–N4": 1.51, "N4–C5": 1.48, "C5–C8": 1.53, "C8–N11": 1.51, "N11–C12": 1.49, "N11–C16": 1.49}, "bader_charge_e": -1.76, "bader_charges_e": {"C1": -0.35, "N4": -1.46, "C5": 0.31, "C8": 0.26, "N11": -1.09, "C12": 0.27, "C16": 0.27}, "work_function_eV": {"clean": 4.22, "with_it": 2.92}, "largest_move_of_a_slab_atom_Å": 0.24, "wavenumbers_cm-1": "81 111 131 161 186 212 222 274 296 306 329 380 403 444 469 538 550 632 749 823 869 939 968 1000 1020 1051 1076 1112 1138 1147 1157 1199 1263 1285 1329 1359 1382 1399 1402 1407 1417 1422 1425 1437 1446 2849 2890 2894 2896 2899 2904 2938 2948 2964 2986 3006 3007", "poses_and_their_eV_above_it_on_the_structures_mesh": [["C to 1 Al; N to 2 Al; N to 1 Al", 0.0], ["C to 1 Al; N to 1 Al (×2)", 0.1], ["C to 1 Al; N to 1 Al (×2)", 0.11]], "structure_Å": "C1 0.00 0.00 1.83; H2 0.60 0.66 2.49; H3 -0.86 -0.36 2.43; N4 0.87 -1.17 1.43; C5 1.57 -1.80 2.58; H6 0.91 -1.74 3.46; H7 1.69 -2.88 2.37; C8 2.92 -1.19 2.93; H9 3.06 -1.16 4.03; H10 2.97 -0.14 2.57; N11 4.13 -1.90 2.37; C12 5.31 -1.12 2.85; H13 5.25 -0.09 2.47; H14 6.23 -1.59 2.48; H15 5.32 -1.10 3.95; C16 4.24 -3.25 2.98; H17 4.23 -3.16 4.08; H18 3.41 -3.89 2.65; H19 5.18 -3.72 2.65; Al(s) -0.53 1.06 0.11; Al(s) 0.23 -2.56 0.01; Al(s) 1.84 -0.44 -0.11; Al(s) 4.20 -2.06 0.13"}, "run_times": ["a search for a fragment's poses with the learned potential PET-MAD (103 atoms): 686 s on 16 vCPUs (Intel Xeon).", "relaxations with a learned potential, and not DFT (103 atoms): 33 s on one shared H100.", "rev-vdW-DF2 relaxation of a slab, 5 runs (84 to 103 atoms): 53 to 236 s each on 16 vCPUs (AMD EPYC, Intel Xeon).", "rev-vdW-DF2 single point on a slab, with a search for lower electronic states, 3 runs (84 to 103 atoms): 25 to 516 s each on 16 vCPUs (AMD EPYC, Intel Xeon).", "r²SCAN+rVV10 single point on a slab, with a search for lower electronic states, 2 runs (84 to 103 atoms): 133 to 214 s each on 16 vCPUs (AMD EPYC, Intel Xeon).", "optB88-vdW single point on a slab, with a search for lower electronic states, 2 runs (84 to 103 atoms): 34 to 37 s each on 16 vCPUs (AMD EPYC).", "RPBE single point on a slab, with a search for lower electronic states, 2 runs (84 to 103 atoms): 30 to 58 s each on 16 vCPUs (AMD EPYC, Intel Xeon).", "rev-vdW-DF2 force constants of an adsorbate by finite differences in the DFT code, 4 runs (103 atoms): 357 to 429 s each on 16 vCPUs (AMD EPYC)."]}